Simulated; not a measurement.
{"formula": "CaLaAl3O7", "space_group": "Cmm2", "property": "band gap", "method": {"name": "HSE06, without phonons or spin–orbit coupling, but for the values that name the coupling", "program": "dft"}, "notes": ["Coordinates of k are in the reciprocal axes of the conventional cell."], "values": {"band_gap_eV": 6.04, "gap_type": "indirect", "valence_top_at": "zone-boundary point k = (0, 1, 0.5)", "conduction_bottom_at": "Γ", "least_direct_gap_eV": 6.2, "least_direct_gap_at": "Γ", "band_gap_with_spin_orbit_eV": 6.03}, "structure": {"cell": {"a": 10.894, "b": 11.169, "c": 5.151}, "sites": [["Ca", "4d", 0.1588, 0, 0], ["La", "4e", 0, 0.3353, 0.0237], ["Al", "4c", 0.25, 0.25, 0.5251], ["Al", "4d", 0.3523, 0, 0.5559], ["Al", "4e", 0, 0.1396, 0.4767], ["O", "2a", 0, 0, 0.3288], ["O", "2b", 0, 0.5, 0.6917], ["O", "4d", 0.3586, 0, 0.2191], ["O", "4e", 0, 0.1406, 0.813], ["O", "8f", 0.1238, 0.2151, 0.3284], ["O", "8f", 0.2126, 0.3755, 0.7154]], "relaxed_in": "r²SCAN", "starting_structure": "a calculated one from the Alexandria database"}, "ground_state": {"method": "r²SCAN", "program": "dft", "energy_above_hull_meV_per_atom": 13, "band_gap_eV": 5.06, "magnetic_order": "none"}, "notes_on_the_results": {"notes": ["The gap with spin–orbit coupling is HSE06's, less the 0.01 eV that the coupling takes from the gap in r²SCAN on this structure."], "on_the_method": {"known_error": "In our tests on 19 crystals other than halides to which it gave over 6 eV, HSE06 missed the measured gap, mostly an edge of absorption, by 0.65 eV on average, and was usually too narrow."}}, "run_times": {"this_property": ["HSE06 single point with band energies (24 atoms, 16 k-points, bands at 1 k-point): 24 s on 16 vCPUs (AMD EPYC).", "r²SCAN+SOC single point with band energies (24 atoms, 32 k-points, with a search for the band edges over many further k-points): 69 s on 16 vCPUs (AMD EPYC).", "Together these used 25 vCPU-minutes.", "Of these, the runs added for a study of the band edges with spin–orbit coupling (methods run: r²SCAN+SOC) used 18 vCPU-minutes.", "A calculation may also rest on runs that weren't added for it."]}}